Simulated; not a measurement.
{"formula": "MgZn7O8", "space_group": "P3m1", "property": "point defect", "of": {"defect": "Li on Mg's site"}, "method": {"name": "DD-RSH-CAM supercell at one k-point, with the atoms held where r²SCAN left them after a search in PBEsol, and corrected for its size", "program": "VASP 6.6.1, with our DFT code for the band gap and the permittivities, and pydefect 0.10.1 for the correction", "known_error": "Four deep acceptors' levels were 0.4 to 1.2 eV deeper than measured."}, "notes": ["Charges from +1 to −1 were calculated, in a supercell of 96 atoms whose images lie 10.4 Å apart. There, at one mean-value k-point, away from Γ, VASP relaxed eight defect structures with PBEsol, and then, with r²SCAN, the best at each charge that the defect held. A relaxation stops, often at its first step in the second functional, once it is predicted to gain under 4 meV more in the first or 8 meV in the second, and that gain is counted. One that runs out of steps may have up to 50 meV left. The size correction (after Kumagai and Oba) uses a static permittivity of 8.2 to 9.1 by axis.", "VASP then ran DD-RSH-CAM on four of the defect's structures and on the perfect cell, with the atoms held. Those are the states that were stable in r²SCAN or might become so, and the hybrid hasn't tested any other charge. The valence-band top is the perfect cell's highest level, moved by r²SCAN's step from its k-point to the true top, and the gap of 4.4 eV is DD-RSH-CAM's by our DFT code. DD-RSH-CAM's share of exact exchange falls from 100% at short range to 25% at long range, which is the inverse of the crystal's electronic permittivity, and is half way between at 0.3 Å.", "This Li has no valence electron left to give once the defect's charge is −1, so at +1 the further holes are on the host's atoms, some of which may have formed a new bond. Only the nearest neighbours are listed, so longer bonds may be left out.", "In our tests on nine oxides of Zn, Cd or main-group metals, DD-RSH-CAM's gap was always wider than the measured one, by 0.7 eV on average. So this gap may be too wide, and levels may lie nearer one edge or both than is given.", "The remaining notes are on the crystal's structure and ground state.", "The gap of an oxide of Zn, Cd, In or tetravalent Sn in r²SCAN is often half the real one."], "caution": "Some of these results are doubtful; see the notes after them.", "values": {"host_band_gap_eV": 4.38, "stable_charges": [1, 0, -1], "further_charges_may_be_stable": true, "transition_levels": [{"charges": "+1/0", "above_valence_band_eV": 1.11, "below_conduction_band_eV": 3.27}, {"charges": "0/-1", "above_valence_band_eV": 1.45, "below_conduction_band_eV": 2.93}]}, "structure": {"cell": {"a": 6.478, "c": 5.199}, "sites": [["Mg", "1a", 0, 0, 0], ["Zn", "1b", "1/3", "2/3", 0.4987], ["Zn", "3d", 0.5007, 0.4993, 0.998], ["Zn", "3d", 0.8332, 0.1668, 0.5005], ["O", "1a", 0, 0, 0.3792], ["O", "1b", "1/3", "2/3", 0.8799], ["O", "3d", 0.5001, 0.4999, 0.3796], ["O", "3d", 0.8342, 0.1658, 0.8809]], "relaxed_in": "r²SCAN", "starting_structure": "a calculated one from the Materials Project"}, "ground_state": {"method": "r²SCAN", "program": "our DFT code", "energy_above_hull_meV_per_atom": 12, "magnetic_order": "none"}, "notes_on_the_results": {"notes": ["As the Fermi level rises through the gap, the defect's charge goes from +1 to 0, then −1. (+1/0) lies 1.11 eV above the valence-band top and 3.27 eV below the conduction-band bottom. (0/−1) lies 1.45 eV above the valence-band top and 2.93 eV below the conduction-band bottom.", "Counting from the valence-band top, the study from r²SCAN's energies, in HSE06's gap of 2.8 eV, has (0/−1) at 0.58 eV. That puts (0/−1) 2.24 eV below HSE06's conduction-band bottom. That study's energy at a charge of 0 isn't plain r²SCAN's, whose self-interaction tends to spread a carrier. The trapped hole's energy is taken from its orbital, as calculated in the same structure without that carrier.", "At a charge of −1, it has 4 O at 1.96 Å, where Mg had 4 O at 1.96 Å. At a charge of 0, with one unpaired electron and 84% of the atoms' spin on one O, it has 3 O at 1.90 Å, where Mg had 4 O at 1.96 Å (of which 1 O is now 2.34 Å away). At a charge of +1, it has 4 O at 1.85 to 1.92 Å, where Mg had 4 O at 1.96 Å, and lies 0.3 Å off the site, and 2 O atoms have moved 0.9 Å off their sites.", "At a charge of 0, DD-RSH-CAM leaves a force of 1.3 eV/Å, net of any in the perfect cell, on an atom, so that state might gain up to some tenths of an eV by relaxing. With self-interaction taken out, the study in r²SCAN traps a hole 0.58 eV from the valence-band top, at a charge of 0. Methods can differ by half an eV or more on such a carrier, even on one structure.", "No starting structure put a second hole into the first one's distortion, so a state with two may lie lower than any here, which would deepen its level or add one."]}, "run_times": {"this_property": ["Our DFT code, r²SCAN DFPT permittivity and Born charges with their ground state (16 atoms, 150 k-points, further k-points of its own for the field's response): 2.7 min on 4 vCPUs (Intel Xeon 6975P-C).", "Our DFT code, RPA@r²SCAN dielectric matrix at one q-point with its ground state (16 atoms, 9 k-points, 788 empty bands, 150 eV screening cutoff): 42 s on 16 vCPUs (AMD EPYC).", "Our DFT code, DD-RSH-CAM single point (16 atoms, 60 k-points): 36 s on 16 vCPUs (AMD EPYC).", "Our DFT code, r²SCAN single point (16 atoms, 60 k-points): 10 s on 4 vCPUs (Intel Xeon 6975P-C).", "Our DFT code, HSE06 single point (16 atoms, 60 k-points): 25 s on 16 vCPUs (AMD EPYC).", "Our DFT code, r²SCAN single point with band energies (16 atoms, 150 k-points, bands at 4 k-points): 10 s on 4 vCPUs (AMD EPYC).", "Our DFT code, r²SCAN DFPT Γ-point phonons, permittivity and Born charges with their ground state (16 atoms, 150 k-points, further k-points of its own for the field's response): 1.8 min on 16 vCPUs (Intel Xeon).", "pydefect, finite-size charge corrections, 12 runs: 2 to 5 s each on 4 vCPUs (AMD EPYC), summing to 38 s.", "Its runs, timed or not, include those on the perfect crystal, and the semilocal search for the defect's structures."]}}